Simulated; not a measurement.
{"material": "amorphous Si₇₅Al₂₅ oxide", "family": "silicate glasses and oxynitrides", "design": {"base": "Si", "second": "Al", "second_percent": 25, "third": null, "third_percent": 0, "fourth": null, "fourth_percent": 0, "nitrogen": 0}, "nominal_atomic_percent": {"Al": 8.7, "O": 65.22, "Si": 26.09}, "method": "One cell of this glass, which learned potentials quenched from the melt and DFT then relaxed. One cell's values scatter about the glass's. Springs kept the hot anions from pairing. So fast a quench leaves more disorder than a real glass has, and the composition may really crystallise or unmix. VASP then calculated the cells in r²SCAN+rVV10 at one k-point, without spin. A cell counts as relaxed if no force is over 0.15 eV/Å. A learned potential proposes how the ions follow a strain or a field, and directions in which it slides are pinned. That can leave one cell's modulus a fifth too high. The moduli are Voigt's averages, an upper bound. Neighbours are counted within 1.32 times the cation's usual distance to its three nearest anions, and their means are over the cations. The mean bond length averages each kind of bond's median. The formation energy is from the elements' crystals and molecules, whose runs had their own cutoff and k-meshes, with no correction. The electrons' responses are plain r²SCAN's. The spectrum is of independent electrons on a finer mesh, with the empty bands raised by HSE06's shift. Tauc's line is fitted where α is 30,000 to 200,000 per cm, and no gap is given where it ends well below the cells' lowest transitions. The index is at 633 nm, from ε∞ in a finite field, with that spectrum's dispersion.", "check_against_measurements": {"summary": "Against measurements on dense films and bulk glasses of oxides and oxynitrides, this method's mean error, and its root-mean-square error in a change, were: density 1% low and 5% (45 cases); Young's modulus 18% low and 21% (29 cases); index 1% high and 3% (34 cases); dielectric constant κ 3% low and 37% (76 cases); Tauc gap 13% low and 23% (31 cases, and 1 with no value). Over amorphous materials of all sorts, they were 1% high and 2% for 50 bond lengths, and 1% high and 13% for 53 coordination numbers. No formation energy or thermal conductivity was compared.", "properties": {"density": {"bar": "met", "least_change_taken_as_resolved": "12%"}, "Young's modulus": {"bar": "missed, with an error in a change of 21% (23% among films), against a bar of 11% and 64% for predicting no change", "least_change_taken_as_resolved": "26%"}, "refractive index": {"bar": "missed, with an error in a change of 4.1% among films, against a bar of 3.5% and 19% for predicting no change", "least_change_taken_as_resolved": "7%"}, "dielectric constant κ": {"bar": "missed, with an error in a change of 37% (45% among films), against a bar of 15% and 90% for predicting no change", "least_change_taken_as_resolved": "57%"}, "Tauc gap": {"bar": "missed, with an error in a change of 23%, against a bar of 9% and 39% for predicting no change", "least_change_taken_as_resolved": "26%"}, "mean bond length": {"bar": "missed, with an error in a change of 2.7% among films, against a bar of 2% and 22% for predicting no change", "least_change_taken_as_resolved": "4%"}, "mean coordination number": {"bar": "missed, with an error in a change of 13% (15% among films), against a bar of 10% and 69% for predicting no change", "least_change_taken_as_resolved": "17%"}}}, "atoms_in_the_cell": {"Al": 10, "O": 67, "Si": 26}, "density_g_per_cm3": 2.331, "youngs_modulus_gpa": 70.377, "mean_coordination": 4.028, "mean_bond_length_angstrom": 1.655, "formation_energy_ev_per_atom": -2.994, "bulk_modulus_gpa": 34.032, "shear_modulus_gpa": 30.457, "failures": [], "structure_from_the_learned_potential": {"cubic_cell_side_angstrom": 11.431, "positions_angstrom": {"Al": [[10.861, 10.069, 0.923], [9.373, 6.799, 3.963], [7.621, 4.662, 3.657], [6.796, 0.359, 6.08], [3.958, 0.398, 9.97], [7.83, 2.775, 1.05], [2.036, 10.143, 9.01], [0.412, 2.618, 5.976], [2.111, 9.925, 4.683], [6.645, 1.849, 8.928]], "O": [[10.296, 7.851, 9.4], [10.73, 5.501, 6.983], [6.56, 1.741, 0.499], [3.171, 0.021, 8.35], [1.344, 2.762, 4.584], [7.542, 0.932, 7.623], [7.663, 0.671, 9.955], [0.136, 8.513, 1.191], [10.332, 4.38, 1.558], [2.342, 5.695, 0.135], [7.609, 10.379, 5.578], [7.342, 9.437, 3.119], [0.974, 1.947, 9.101], [8.685, 5.621, 9.406], [8.212, 4.515, 7.146], [1.515, 6.843, 6.606], [0.081, 2.182, 2.434], [6.03, 5.042, 4.089], [1.609, 4.245, 2.299], [3.256, 8.748, 5.727], [6.235, 5.679, 8.494], [1.562, 4.148, 6.708], [3.629, 4.126, 4.772], [7.424, 10.581, 0.777], [7.869, 4.444, 0.59], [2.324, 8.627, 8.305], [8.125, 8.221, 10.252], [2.699, 1.327, 11.032], [6.858, 1.772, 5.078], [3.784, 6.039, 9.393], [2.645, 3.683, 10.024], [0.774, 11.232, 0.807], [9.689, 10.36, 2.172], [5.123, 0.179, 6.541], [9.575, 6.502, 0.234], [0.484, 1.113, 6.77], [9.973, 1.114, 8.612], [5.199, 1.17, 3.107], [4.692, 7.171, 7.104], [10.227, 3.163, 6.025], [4.12, 4.602, 7.28], [8.455, 5.914, 2.612], [7.367, 3.051, 2.85], [3.336, 2.201, 6.653], [10.926, 7.218, 3.469], [4.902, 1.607, 8.786], [3.437, 11.161, 1.614], [5.367, 11.2, 10.675], [2.777, 1.96, 2.59], [5.854, 8.536, 5.106], [8.837, 10.106, 8.504], [9.01, 5.157, 4.822], [9.999, 10.178, 10.831], [1.377, 9.173, 3.371], [1.082, 9.596, 6.105], [2.799, 10.4, 10.6], [0.479, 10.796, 8.829], [7.778, 0.583, 2.897], [7.194, 3.391, 9.263], [1.844, 6.856, 2.386], [0.469, 2.914, 0.002], [9.408, 2.082, 0.781], [4.07, 6.665, 4.558], [3.1, 11.281, 4.243], [8.403, 7.857, 4.892], [3.951, 5.27, 2.351], [1.223, 5.583, 8.962]], "Si": [[7.357, 9.055, 4.705], [7.57, 4.793, 8.605], [4.574, 7.76, 5.602], [2.43, 5.527, 1.765], [8.649, 0.245, 8.661], [3.182, 3.771, 6.273], [1.47, 2.801, 3.005], [6.723, 0.263, 11.332], [1.633, 2.501, 10.436], [0.658, 7.959, 2.601], [2.298, 11.271, 0.484], [8.128, 10.562, 2.258], [1.931, 8.417, 6.775], [9.384, 9.202, 9.76], [10.755, 2.843, 1.172], [2.479, 5.307, 10.011], [3.653, 0.654, 2.97], [0.12, 0.819, 8.295], [6.718, 1.619, 3.502], [4.711, 5.889, 8.076], [4.461, 5.251, 3.895], [9.069, 5.321, 1.178], [9.149, 6.939, 10.176], [4.108, 1.004, 7.404], [9.56, 4.574, 6.279], [0.871, 5.576, 7.373]]}}, "structure_relaxed_by_dft": {"cubic_cell_side_angstrom": 11.386, "positions_angstrom": {"Al": [[10.826, 10.037, 0.914], [9.318, 6.761, 3.965], [7.591, 4.633, 3.639], [6.805, 0.383, 6.063], [3.96, 0.359, 9.933], [7.752, 2.789, 0.997], [2.039, 10.071, 8.986], [0.412, 2.575, 5.943], [2.046, 9.912, 4.691], [6.625, 1.832, 8.928]], "O": [[10.313, 7.829, 9.354], [10.667, 5.447, 6.968], [6.509, 1.713, 0.465], [3.175, 11.362, 8.311], [1.336, 2.744, 4.553], [7.539, 0.965, 7.6], [7.663, 0.638, 9.918], [0.13, 8.468, 1.166], [10.27, 4.386, 1.491], [2.301, 5.717, 0.147], [7.605, 10.349, 5.563], [7.359, 9.364, 3.119], [1.055, 1.949, 9.032], [8.689, 5.596, 9.345], [8.159, 4.45, 7.115], [1.506, 6.78, 6.567], [0.026, 2.194, 2.417], [6.008, 5.018, 4.088], [1.578, 4.245, 2.283], [3.205, 8.725, 5.696], [6.219, 5.655, 8.466], [1.543, 4.101, 6.685], [3.613, 4.091, 4.75], [7.413, 10.514, 0.791], [7.791, 4.462, 0.562], [2.301, 8.556, 8.274], [8.104, 8.22, 10.114], [2.716, 1.302, 10.997], [6.847, 1.803, 5.065], [3.769, 6.042, 9.37], [2.68, 3.682, 10.037], [0.777, 11.196, 0.81], [9.686, 10.349, 2.182], [5.137, 0.174, 6.513], [9.488, 6.539, 0.233], [0.507, 1.067, 6.73], [9.979, 1.164, 8.607], [5.154, 1.19, 3.12], [4.678, 7.176, 7.087], [10.178, 3.104, 5.987], [4.093, 4.605, 7.254], [8.408, 5.897, 2.606], [7.322, 3.041, 2.805], [3.327, 2.182, 6.639], [10.859, 7.205, 3.459], [4.886, 1.585, 8.763], [3.439, 11.09, 1.636], [5.373, 11.097, 10.605], [2.727, 1.943, 2.529], [5.809, 8.542, 5.075], [8.891, 10.101, 8.403], [8.974, 5.108, 4.795], [9.954, 10.152, 10.785], [1.331, 9.187, 3.352], [1.011, 9.53, 6.093], [2.801, 10.331, 10.574], [0.492, 10.753, 8.833], [7.725, 0.566, 2.905], [7.184, 3.371, 9.274], [1.839, 6.849, 2.428], [0.462, 2.88, 11.363], [9.327, 2.092, 0.728], [4.045, 6.637, 4.559], [3.039, 11.274, 4.263], [8.353, 7.794, 4.93], [3.934, 5.254, 2.342], [1.21, 5.532, 8.938]], "Si": [[7.335, 9.014, 4.712], [7.548, 4.762, 8.581], [4.54, 7.755, 5.585], [2.412, 5.528, 1.77], [8.663, 0.277, 8.619], [3.166, 3.75, 6.256], [1.431, 2.794, 2.975], [6.715, 0.222, 11.28], [1.665, 2.487, 10.401], [0.641, 7.946, 2.596], [2.305, 11.208, 0.498], [8.12, 10.513, 2.268], [1.888, 8.361, 6.748], [9.393, 9.188, 9.67], [10.683, 2.839, 1.128], [2.472, 5.301, 9.99], [3.613, 0.66, 2.976], [0.162, 0.819, 8.268], [6.682, 1.626, 3.491], [4.694, 5.888, 8.053], [4.44, 5.229, 3.889], [8.997, 5.332, 1.153], [9.127, 6.933, 10.1], [4.1, 0.977, 7.374], [9.51, 4.513, 6.254], [0.855, 5.524, 7.35]]}}, "run_times": ["melt and quench on the learned potential PET-MAD-S 1.6, 6 runs (98 to 103 atoms): 2,923 to 7,748 s each on 4 vCPUs (AMD EPYC, Intel Xeon).", "r²SCAN+rVV10 relaxation in VASP, 6 runs (98 to 103 atoms): 267 to 566 s each on 16 vCPUs (AMD EPYC, Intel Xeon).", "r²SCAN response to a field in VASP, 4 runs (98 to 103 atoms): 607 to 1,367 s each on 16 vCPUs (AMD EPYC, Intel Xeon).", "r²SCAN+rVV10 force constants in VASP, 4 runs (98 to 103 atoms): 367 to 685 s each on 16 vCPUs (AMD EPYC, Intel Xeon).", "r²SCAN+rVV10 elastic constants in VASP, 6 runs (98 to 103 atoms): 720 to 967 s each on 16 vCPUs (AMD EPYC, Intel Xeon).", "HSE06 levels in VASP, 4 runs (98 to 103 atoms): 103 to 163 s each on 16 vCPUs (AMD EPYC, Intel Xeon).", "r²SCAN optical spectrum in VASP, 4 runs (98 to 103 atoms): 388 to 460 s each on 16 vCPUs (Intel Xeon).", "r²SCAN response to a field in VASP (again, by damped steps, as the Born charges had missed their sum rule), 3 runs (98 to 103 atoms): 892 to 2,773 s each on 16 vCPUs (AMD EPYC, Intel Xeon)."]}